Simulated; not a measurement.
{"formula": "MgPd5", "space_group": "C2/m", "property": "orbital make-up of the electronic states", "method": {"name": "r²SCAN, with Löwdin's projections of the states", "program": "our DFT code", "known_error": "In our tests on 61 crystals, our DFT code and VASP agreed within 0.05 eV on a centre and 1 point on a share nine times in ten, but another choice of orbitals often changes a share by 10 to 60% of itself, and typically moves a centre by 0.1 eV, or by 0.3 for an early metal's d and 0.7 for a metal's p."}, "notes": ["Our DFT code projects the states on free atoms' orbitals, made orthogonal by Löwdin's method, and our own script averages over energy, so counts and shares are approximate.", "A shell's centre is the mean energy of the middle 80% of its filled states, over all its element's atoms, and its marks are the means around their 10% and 90% points. Its count includes its share of the bonds, so a formally empty shell has one too.", "Energies are from the Fermi level, and states are counted down to −12 eV. A shell may have gaps between its marks, so its centre is a mean and needn't be a level. Weight in a distant band can pull a mark far out, and the centre too.", "Densities of states are of both spins, and are converged to about 5%, except beside narrow peaks and in dips. Those at the Fermi level are averaged over about 0.1 eV, so beside a steep edge they take in its tail.", "The rest of the states lies in shells that aren't named, such as most elements' outer s, or in no orbital, as between the atoms. Most metals' empty p shells aren't projected on, so their neighbours' counts and shares take in part of that weight."], "structure": {"cell": {"a": 4.802, "b": 8.344, "c": 4.802, "beta": 109.91}, "sites": [["Mg", "2a", 0, 0, 0], ["Pd", "2d", 0, 0.5, 0.5], ["Pd", "4g", 0, 0.3344, 0], ["Pd", "4h", 0, 0.1673, 0.5]], "relaxed_in": "r²SCAN", "starting_structure": "a calculated one from the Alexandria database"}, "values": {"filled_shells": {"Pd 4d": {"electrons_per_atom": 9.4, "centre_eV": -2.45, "lower_mark_eV": -4.4, "upper_mark_eV": -0.5}}, "states_at_the_fermi_level_per_eV_per_atom": 1.21, "mean_states_per_eV_per_atom_in_ranges_from_the_fermi_level": {"−1.5 to 0 eV": 1.67, "−0.3 to 0 eV": 1.62, "0 to 0.3 eV": 0.58, "0 to 1.5 eV": 0.34}, "shares_at_the_fermi_level_percent": {"Pd 4d": 92, "the rest": 8}, "states_at_the_fermi_level_per_eV_per_atom_of_its_element": {"Pd 4d": 1.34}}, "ground_state": {"method": "r²SCAN", "program": "our DFT code", "energy_above_hull_meV_per_atom": 2, "magnetic_order": "none"}, "notes_on_the_results": {"notes": ["Within 1.5 eV of the Fermi level the density of states, per eV and atom and averaged over about 0.1 eV, is highest (1.99) at −1.40 eV. Within 1.5 eV of the Fermi level it is lowest (0.26) at +0.70 eV."]}, "run_times": {"this_property": ["Our DFT code, r²SCAN single point with density of states (6 atoms, 648 k-points, 4,335-point k-mesh for the density of states): 32 s on 16 vCPUs (AMD EPYC)."]}}